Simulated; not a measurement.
{"formula": "BaPd2Zn2", "space_group": "I4/mmm", "property": "orbital make-up of the electronic states", "method": {"name": "r²SCAN, with Löwdin's projections of the states", "program": "our DFT code", "known_error": "In our tests on 61 crystals, our DFT code and VASP agreed within 0.05 eV on a centre and 1 point on a share nine times in ten, but another choice of orbitals often changes a share by 10 to 60% of itself, and typically moves a centre by 0.1 eV, or by 0.3 for an early metal's d and 0.7 for a metal's p."}, "notes": ["Our DFT code projects the states on free atoms' orbitals, made orthogonal by Löwdin's method, and our own script averages over energy, so counts and shares are approximate.", "A shell's centre is the mean energy of the middle 80% of its filled states, over all its element's atoms, and its marks are the means around their 10% and 90% points. Its count includes its share of the bonds, so a formally empty shell has one too.", "In our tests against measurement (in arXiv:1505.05245 and arXiv:2007.11150), r²SCAN put the d states of Zn and Cd 1.6 to 3.2 eV too high.", "Energies are from the Fermi level, and states are counted down to −12 eV, or −17 for Ba 5p and Zn 3d. A shell may have gaps between its marks, so its centre is a mean and needn't be a level. Weight in a distant band can pull a mark far out, and the centre too.", "Densities of states are of both spins, and are converged to about 5%, except beside narrow peaks and in dips. Those at the Fermi level are averaged over about 0.1 eV, so beside a steep edge they take in its tail.", "The empty d shell of Ba is projected on for the shares, and not for the counts.", "The d shell of Ba is wide enough to take in part of the neighbours' states, so its weight at the Fermi level can be too high.", "These states are calculated without spin–orbit coupling, which would split Ba 5p."], "caution": "Some of these results are doubtful; see the notes after them.", "structure": {"cell": {"a": 4.428, "c": 10.81}, "sites": [["Ba", "2a", 0, 0, 0], ["Pd", "4e", 0, 0, 0.3702], ["Zn", "4d", 0, 0.5, 0.25]], "relaxed_in": "r²SCAN", "starting_structure": "a calculated one from the Open Quantum Materials Database"}, "values": {"filled_shells": {"Ba 5p": {"electrons_per_atom": 6.0, "centre_eV": -13.52, "lower_mark_eV": -13.6, "upper_mark_eV": -13.0}, "Pd 4d": {"electrons_per_atom": 9.6, "centre_eV": -2.9, "lower_mark_eV": -4.1, "upper_mark_eV": -1.9}, "Zn 3d": {"electrons_per_atom": 10.0, "centre_eV": -7.33, "lower_mark_eV": -7.5, "upper_mark_eV": -7.1}}, "states_at_the_fermi_level_per_eV_per_atom": 0.34, "mean_states_per_eV_per_atom_in_ranges_from_the_fermi_level": {"−1.5 to 0 eV": 0.36, "−0.3 to 0 eV": 0.31, "0 to 0.3 eV": 0.34, "0 to 1.5 eV": 0.5}, "shares_at_the_fermi_level_percent": {"Ba 5d": 26, "Pd 4d": 17, "Zn 3d": 1, "the rest": 56}, "states_at_the_fermi_level_per_eV_per_atom_of_its_element": {"Ba 5d": 0.44, "Pd 4d": 0.14, "Zn 3d": 0.005}}, "ground_state": {"method": "r²SCAN", "program": "our DFT code", "energy_above_hull_meV_per_atom": 58, "magnetic_order": "none"}, "notes_on_the_results": {"notes": ["Within 1.5 eV of the Fermi level the density of states, per eV and atom and averaged over about 0.1 eV, is highest (0.62) at +1.25 eV. Within 1.5 eV of the Fermi level it is lowest (0.28) at −0.25 eV.", "The rest of the states lies in shells that aren't named, such as most elements' outer s, or in no orbital, as between the atoms. At the Fermi level it is so large that the named shells are a poor description. Most metals' empty p shells aren't projected on, so their neighbours' counts and shares take in part of that weight.", "The remaining notes are on the crystal's structure and ground state.", "Another structure of this formula, one from Alexandria in space group Fddd, lies 23 meV per atom below the crystal."]}, "run_times": {"this_property": ["Our DFT code, r²SCAN single point with density of states, 2 runs (5 atoms, 9×9×9 k-mesh, 16×16×16 k-mesh for the density of states): 48 to 49 s each on 4 vCPUs (Intel Xeon).", "Of these, the runs added for the analysis of the shells (methods run: r²SCAN) used 3.2 vCPU-minutes.", "Of these, the runs added for the analysis of the Fermi level (methods run: r²SCAN) used 3.3 vCPU-minutes.", "A calculation may also rest on runs that weren't added for it."]}}